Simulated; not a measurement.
{"formula": "Pd5GaSi", "space_group": "P4/mmm", "property": "relaxed structure and formation energy", "method": {"name": "r²SCAN", "program": "dft", "known_error": "On alloys and other crystals with few anions or none in our tests, it missed measured formation enthalpies by 0.05 eV per atom and volumes by 1.5% on average. Its competing phases and elements may have used any of our builds. Put on one zero, their energies agreed within 0.13 meV per atom in nine of ten, but about one magnetic run in fifty ended in another state."}, "notes": ["A learned potential took the relaxation's first steps, and DFT finished it. No distortion of lower symmetry was looked for, except any that an order of spins or orbitals brings, so the crystal may be unstable against one.", "The hull is built from a list of measured and predicted phases of these elements, in the same method. Most of those were relaxed by a learned potential and then loosely by DFT, which in a few left the potential's cell as it was.", "In our tests the cohesive energies of 22 transition metals missed by 0.4 eV per atom on average, and a compound carries its elements' errors in proportion.", "The states at the Fermi level are averaged over about 0.1 eV.", "A label such as Pd1 counts that element's sites, in the structure's order.", "The formation energy is relative to fcc Pd (ferromagnetic in r²SCAN, unlike the real metal; the moments lower that metal by about 10 meV per Pd atom), α-Ga and diamond Si.", "Our list of phases has no other structure of this formula, so none was compared."], "values": {"formation_energy_eV_per_atom": -0.588, "energy_above_hull_meV_per_atom": 35, "cohesive_energy_eV_per_atom": 4.59, "band_gap_eV": 0.0, "states_at_fermi_level_per_eV_per_atom": 0.29, "unenhanced_sommerfeld_coefficient_mJ_per_K2_per_mol_of_atoms": 0.68, "density_g_per_cm3": 10.02, "volume_Å3_per_atom": 14.91, "magnetic_order": "none", "dimensions_of_bonding": 3, "is_polar": false, "nearest_neighbours_Å": {"Pd–Si": 2.43, "Pd–Ga": 2.76, "Pd–Pd": 2.76}, "neighbours": {"Pd1": "8 Pd at 2.76 Å and 4 Ga at 2.78 Å [cuboctahedron]", "Pd2": "2 Si at 2.43 Å (108° apart), 7 Pd (2 at 2.76, 4 at 2.78 and 1 at 2.86 Å) and 2 Ga at 2.76 Å", "Ga": "12 Pd (8 at 2.76 and 4 at 2.78 Å) [cuboctahedron]", "Si": "8 Pd at 2.43 Å [cube]"}, "shortest_distances_of_other_pairs_Å": {"Ga–Ga": 3.94, "Si–Si": 3.94}, "lowest_mixture_of_other_formulas": [{"formula": "Pd3Si", "space_group": "Pnma", "share_of_atoms": 0.571, "formation_energy_eV_per_atom": -0.608, "structure_is_from": "the Materials Project"}, {"formula": "Pd2Ga", "space_group": "Pnma", "share_of_atoms": 0.429, "formation_energy_eV_per_atom": -0.645, "structure_is_from": "the Materials Project"}], "energy_above_that_mixture_meV_per_atom": 35}, "structure": {"cell": {"a": 3.936, "c": 6.736}, "sites": [["Pd", "1a", 0, 0, 0], ["Pd", "4i", 0, 0.5, 0.2878], ["Ga", "1c", 0.5, 0.5, 0], ["Si", "1b", 0, 0, 0.5]], "relaxed_in": "r²SCAN", "before_relaxation": {"source": "a calculated one from the Alexandria database", "space_group": "P4/mmm", "cell": {"a": 3.971, "c": 6.804}, "sites": [["Pd", "1a", 0, 0, 0], ["Pd", "4i", 0, 0.5, 0.2884], ["Ga", "1c", 0.5, 0.5, 0], ["Si", "1b", 0, 0, 0.5]]}}, "notes_on_the_results": {"notes": ["No lower state came from starting with parallel spins."]}, "run_times": {"relaxation_and_ground_state": ["r²SCAN single point, 5 runs (7 atoms): from 7 s (294 k-points, light settings) to 13 s (810 k-points) on 4 vCPUs (AMD EPYC), summing to 47 s.", "r²SCAN relaxation (7 atoms, 384 k-points, 4 steps): 13 s on 4 vCPUs (AMD EPYC).", "r²SCAN relaxation (7 atoms, 810 k-points, 7 steps): 10 s on 16 vCPUs (AMD EPYC).", "r²SCAN single point with band energies (7 atoms, 392 k-points, bands at 205 k-points): 16 s on 4 vCPUs (AMD EPYC).", "Together these used 7.7 vCPU-minutes."]}}